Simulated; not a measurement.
{"formula": "V6CrRu", "space_group": "Pm-3", "property": "Bader charges", "method": {"name": "r²SCAN, with Bader's analysis of the density", "program": "our DFT code", "known_error": "In our tests on over 100 crystals, our DFT code's and VASP's mean charges of an element differed by 0.01 e in the median, and by about 0.3 e at most, in perchlorates, where our DFT code's match a calculation with all the electrons."}, "notes": ["A Bader charge is not an oxidation state: in a salt it's usually smaller, and in an alloy it also counts how the atoms share the space.", "Our own script averages the atoms' charges, and gives any maximum of the density on a bond between two like atoms of a non-metal or metalloid to those atoms.", "Electrons between the atoms, as in an electride, count as an atom's unless the density has a maximum there.", "The remaining notes are on the crystal's structure and ground state.", "r²SCAN puts the magnetic metals Cr, Fe and Co too low in energy beside many of their compounds, so one that has been made can seem unstable, most of all where that element is among its competing phases.", "r²SCAN can give a metal moments that are too large, or that the real one lacks, and can choose the wrong order."], "caution": "The crystal's structure or ground state is in some doubt; see the notes after the results.", "values": {"mean_charges_e": {"V": 0.46, "Cr": -0.77, "Ru": -2.02}, "mean_basin_volumes_Å3": {"V": 11.6, "Cr": 15.5, "Ru": 20.7}}, "structure": {"cell": {"a": 4.731}, "sites": [["V", "6f", 0.2487, 0, 0.5], ["Cr", "1a", 0, 0, 0], ["Ru", "1b", 0.5, 0.5, 0.5]], "relaxed_in": "r²SCAN", "starting_structure": "a calculated one from the Alexandria database"}, "ground_state": {"method": "r²SCAN", "program": "our DFT code", "energy_above_hull_meV_per_atom": 80, "magnetic_order": "antiferromagnetic"}, "notes_on_the_results": {"notes": ["The remaining notes are on the crystal's structure and ground state.", "In its magnetic order, a distortion strains the crystal by up to 0.2%, which is averaged out in the structure that is given."]}, "run_times": {"this_property": ["Our DFT code, r²SCAN single point with Bader charges (16 atoms, 432 k-points, spin-polarised): 44 s on 16 vCPUs (AMD EPYC)."]}}